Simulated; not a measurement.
{"formula": "MgZrNi2", "space_group": "P4/mmm", "property": "electric field gradients and quadrupole couplings", "method": {"name": "r²SCAN", "program": "our DFT code", "known_error": "In our tests on 74 crystals, 83 quadrupole couplings of various elements lay typically 10% from the measured ones, and within 25% four times in five, though small ones can be far off."}, "notes": ["The gradients are for atoms at rest. Vzz is the tensor's principal value of largest size. A coupling is the size of eQVzz/h, for the isotope's tabulated quadrupole moment Q (Stone, IAEA, INDC(NDS)-0833, 2021).", "The gradient at Ni is less sure than the known error says. In our repeats of gradients over 0.3 × 10²¹ V/m² that passed our other checks, our DFT code's and VASP's sizes differed by over a quarter at 17 of 48 sites of Ni and 12 of 44 of Ir, against 4% of all others."], "caution": "Some of these results are doubtful; see the notes after them.", "values": {"sites": {"Mg": {"Vzz_1e21_V_per_m2": -0.6, "asymmetry": 0.0, "Vzz_axis": "along c", "isotope": "25Mg", "quadrupole_coupling_size_MHz": 2.91, "highest_NQR_line_MHz": 0.873}, "Zr": {"Vzz_1e21_V_per_m2": 0.42, "asymmetry": 0.0, "isotope": "91Zr", "quadrupole_coupling_size_MHz": 1.79, "highest_NQR_line_MHz": 0.537}, "Ni": {"Vzz_1e21_V_per_m2": -1.61, "asymmetry": 0.0, "isotope": "61Ni", "quadrupole_coupling_size_MHz": 6.3, "highest_NQR_line_MHz": 3.15}}}, "structure": {"cell": {"a": 3.155, "c": 6.229}, "sites": [["Mg", "1a", 0, 0, 0], ["Zr", "1b", 0, 0, 0.5], ["Ni", "2h", 0.5, 0.5, 0.2629]], "relaxed_in": "r²SCAN", "starting_structure": "a calculated one from the Alexandria database"}, "ground_state": {"method": "r²SCAN", "program": "our DFT code", "energy_above_hull_meV_per_atom": 91, "magnetic_order": "none"}, "notes_on_the_results": {"notes": ["At Zr and Ni, a coarser mesh of k-points may change the gradient by up to a quarter, or by 0.04 × 10²¹ V/m² where it is small.", "The remaining notes are on the crystal's structure and ground state.", "Another structure of this formula, one from the Materials Project in space group Fm-3m, lies 52 meV per atom below the crystal."]}, "run_times": {"this_property": ["Our DFT code, r²SCAN single point with electric field gradients (4 atoms, 16,250 k-points): 22 s on 16 vCPUs (Intel Xeon).", "Our DFT code, r²SCAN single point with electric field gradients (4 atoms, 6,084 k-points): 32 s on 4 vCPUs (Intel Xeon).", "Together these used 8.0 vCPU-minutes."]}}